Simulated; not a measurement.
{"formula": "MnB2", "space_group": "Immm", "property": "magnetic ground state among collinear orders", "method": {"name": "r²SCAN", "program": "dft", "known_error": "On metals of V to Ni other than oxides and halides in our tests, it told rightly whether a magnet has a net moment or is an antiferromagnet in 82 of 96, made strong magnets' net moments 14% too large on average, and gave moments to 13 of 22 that have no magnetic order. Its competing phases and elements may have used any of our builds. Put on one zero, their energies agreed within 0.13 meV per atom in nine of ten, but about one magnetic run in fifty ended in another state."}, "notes": ["The moments are spins alone, and a site's is that within a sphere whose radius is about 0.4 of its atom's shortest bond.", "A label such as Mn1 counts that element's sites, in the structure's order.", "The polarisation is averaged over about 0.1 eV.", "Moments that are too large can reverse the polarisation's sign, as they do in iron.", "In our tests r²SCAN made most magnetic metals' net moments too large, a few by over half. A weak moment can be several times too large, and even a large one may not be real."], "caution": "Some of these results are doubtful; see the notes after them.", "structure": {"cell": {"a": 2.779, "b": 4.913, "c": 9.673}, "sites": [["Mn", "2a", 0, 0, 0], ["Mn", "4j", 0.5, 0, 0.3689], ["B", "4h", 0, 0.1812, 0.5], ["B", "8l", 0, 0.3186, 0.3212]], "relaxed_in": "r²SCAN", "starting_structure": "a calculated one from the Open Quantum Materials Database"}, "values": {"magnetic_order": "ferromagnetic", "kind_of_order_is_decided_in_this_method": true, "net_moment_μB_per_formula_unit": 0.35, "magnetisation_T": 0.19, "site_moments_μB": {"Mn1": 1.45, "Mn2": -0.17}, "spin_polarisation_at_fermi_level_percent": 48, "list_of_orders": [{"order": "parallel spins", "energy_meV_per_magnetic_atom": 0}, {"order": "spins opposed in none of the Mn1–Mn1 pairs at 2.78 Å, all at 4.91 Å and half at 5.60 Å", "energy_meV_per_magnetic_atom": 30}, {"order": "spins opposed in all of the Mn1–Mn1 pairs at 2.78 Å, none at 4.91 Å and half at 5.60 Å", "energy_meV_per_magnetic_atom": 37}, {"order": "spins opposed in none of the Mn1–Mn1 pairs at 2.78 Å, none at 4.91 Å and all at 5.60 Å", "energy_meV_per_magnetic_atom": 40}]}, "measured": ["Measured on MnB2 (AlB2 type, P6/mmm): saturation moment per atom 0.0633 μB.", "Measured on MnB2 (P6/mmm): saturation moment per atom 0.19 μB (per Mn atom, corrected for Mn3B4 impurity).", "Measured on MnB2 (AlB2 type, P6/mmm): saturation moment per atom 0.0833 μB (bulk magnetic measurements)."], "ground_state": {"method": "r²SCAN", "program": "dft", "energy_above_hull_meV_per_atom": 148}, "notes_on_the_results": {"notes": ["By their coarse meshes of k-points, the list's energies can be several meV off.", "Another structure of this formula, a measured one (COD 9015638) in space group P6/mmm, lies 144 meV per atom below the crystal.", "This is the lowest state found from 19 collinear starts. The list's distances and energies, per magnetic atom, are from rougher runs with fewer k-points, on the structure relaxed from parallel spins. With the two compared states relaxed and with the full k-points, the best other state lies 21 meV per magnetic atom higher. The list leaves out further states, from +44 up. The atoms that count as magnetic here are 1/3 of the Mn."]}}